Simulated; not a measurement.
{"formula": "Zr4PS5", "space_group": "C2/m", "property": "orbital make-up of the electronic states", "method": {"name": "r²SCAN, with Löwdin's projections of the states", "program": "our DFT code", "known_error": "In our tests on 61 crystals, our DFT code and VASP agreed within 0.05 eV on a centre and 1 point on a share nine times in ten, but another choice of orbitals often changes a share by 10 to 60% of itself, and typically moves a centre by 0.1 eV, or by 0.3 for an early metal's d and 0.7 for a metal's p."}, "notes": ["Our DFT code projects the states on free atoms' orbitals, made orthogonal by Löwdin's method, and our own script averages over energy, so counts and shares are approximate.", "A shell's centre is the mean energy of the middle 80% of its filled states, over all its element's atoms, and its marks are the means around their 10% and 90% points. Its count includes its share of the bonds, so a formally empty shell has one too.", "Energies are from the Fermi level, and states are counted down to −17 eV. A shell may have gaps between its marks, so its centre is a mean and needn't be a level. Weight in a distant band can pull a mark far out, and the centre too.", "Densities of states are of both spins, and are converged to about 5%, except beside narrow peaks and in dips. Those at the Fermi level are averaged over about 0.1 eV, so beside a steep edge they take in its tail.", "The rest of the states lies in shells that aren't named, such as most elements' outer s, or in no orbital, as between the atoms. Most metals' empty p shells aren't projected on, so their neighbours' counts and shares take in part of that weight."], "values": {"filled_shells": {"Zr 4d": {"electrons_per_atom": 2.9, "centre_eV": null, "lower_mark_eV": null, "upper_mark_eV": -0.5}, "P 3p": {"electrons_per_atom": 3.8, "centre_eV": -4.44, "lower_mark_eV": -5.9, "upper_mark_eV": -2.8}, "S 3p": {"electrons_per_atom": 4.6, "centre_eV": -3.84, "lower_mark_eV": -5.4, "upper_mark_eV": -2.2}}, "states_at_the_fermi_level_per_eV_per_atom": 0.39, "mean_states_per_eV_per_atom_in_ranges_from_the_fermi_level": {"−1.5 to 0 eV": 0.19, "−0.3 to 0 eV": 0.34, "0 to 0.3 eV": 0.34, "0 to 1.5 eV": 0.48}, "shares_at_the_fermi_level_percent": {"Zr 4d": 74, "S 3p": 20, "P 3p": 1, "the rest": 5}, "states_at_the_fermi_level_per_eV_per_atom_of_its_element": {"Zr 4d": 0.71, "P 3p": 0.047, "S 3p": 0.15}}, "structure": {"cell": {"a": 15.963, "b": 3.687, "c": 7.369, "beta": 102.45}, "sites": [["Zr", "4i", 0.1653, 0, 0.0869], ["Zr", "4i", 0.499, 0, 0.7563], ["P", "2a", 0, 0, 0], ["S", "2c", 0, 0, 0.5], ["S", "4i", 0.3313, 0, 0.1687], ["S", "4i", 0.3348, 0, 0.6742]], "relaxed_in": "r²SCAN", "starting_structure": "a calculated one from the Alexandria database"}, "ground_state": {"method": "r²SCAN", "program": "our DFT code", "energy_above_hull_meV_per_atom": 25, "magnetic_order": "none"}, "notes_on_the_results": {"notes": ["Part of Zr 4d lies far down, among the s bands, which pull its lower mark down to −9.8 eV, and can pull its centre too, which comes out at −3.95 eV, so neither is given as a value.", "Within 1.5 eV of the Fermi level the density of states, per eV and atom and averaged over about 0.1 eV, is highest (0.93) at the upper end of that range. Within 1.5 eV of the Fermi level it is lowest (0.036) at −1.45 eV."]}, "run_times": {"this_property": ["Our DFT code, r²SCAN single point with density of states (10 atoms, 500 k-points, 2,916-point k-mesh for the density of states): 54 s on 16 vCPUs (Intel Xeon)."]}}